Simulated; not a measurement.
{"material": "Y₂In on c-BN(001)", "family": "contacts to nitride semiconductors", "design": {"semiconductor": "c-BN", "face": "(001)", "contact": "Y2In"}, "name": "Y₂In on c-BN(001)", "semiconductor": "c-BN", "semiconductor_face": "(001)", "contact": "Y2In", "contact_structure": "relaxed from COD 1539401", "contact_space_group": "P6_3/mmc", "spin": "none, so any magnetic order is left out", "terminating_element": null, "segregated_element": null, "method": "Periodic cells of alternating semiconductor and contact, each with two interfaces and its own orientation of the contact, which takes the strain. The learned potential PET-MAD chose each cell's endings and arrangement. Our DFT code then relaxed all but the semiconductor's middle in r²SCAN (PAW, 480 eV). A barrier joins r²SCAN's Fermi level to the bulk's HSE06 band edges through the electrostatic potential in that middle, with spin–orbit coupling in the valence edge. It and the interface energy are means of the cell's two interfaces. The interface energy is against the bulk semiconductor and the strained contact, whose strain energy is the learned potential's, at the chemical potentials given, which are in the middle of any range that is left free, and against the pure element for any added atoms. That with no reservoir has each cell at the potentials that favour it least, of those that the two crystals allow. A relaxation has settled once its forces are under 0.12 eV/Å and the next step promises under 0.03 eV, or once they are under 0.35 eV/Å and two steps have gained under 0.03 eV.", "check_against_measurements": {"summary": "This method failed its comparison with measurements on such contacts. Against published electron barriers of 13 contacts on GaN and AlN, it was 1.16 eV off (root mean square), though studies of n-type and p-type layers differ by more than that among themselves. Within one study, the difference between two contacts was 1.00 eV off, which is worse than the 0.42 eV of predicting none. AlGaN₂, BN, most compounds and interface energies are unchecked. That comparison came before the search was made to favour stoichiometric faces, and a rerun of most of its cases was still worse than predicting none. The calculated gaps of GaN and AlN are 3.15 and 5.61 eV, against a measured 3.43 (Liu et al., MRS Proceedings) and 6.02 (Physical Review B 82, 075208, 2010). So these values are this method's, and aren't known to be a real contact's.", "properties": {}}, "notes": ["with one cell, the barrier is that of the arrangement found, and another search could give a different one", "every interface is clean and at 0 K; the search lets the outer 3 to 4 Å of each crystal mix, which for a reactive metal can take up most or all of the contact, as that may be only 11 Å thick", "the search is short and can miss the lowest arrangement, and the barriers have no image lowering or band bending", "the k-mesh is shifted to leave out the zone's centre, so states at a band's very edge aren't sampled; a negative barrier means that the Fermi level lies in the band, and its size is rough", "VASP supplied the band edges' small steps from the k-mesh to the true extrema, and the spin–orbit shift", "in choosing the cells, any more or less N than a stoichiometric face has was priced at whichever end of the semiconductor's range of chemical potentials favours it least"], "caution": "Some of these results are doubtful; see the notes after them.", "electron_barrier_eV": 3.28, "hole_barrier_eV": 2.51, "hse06_band_gap_eV": 5.78, "interface_energy_J_per_m2": 1.25, "interface_energy_with_no_reservoir_J_per_m2": 2.56, "values_are": "means over the cells", "cells_without_a_result": 0, "barrier_standard_error_eV": 0.27, "barrier_standard_error_is": "from the 0.27 eV by which such a contact's cells usually scatter", "chemical_potentials_against_the_elements_eV": {"B": -1.32, "N": -1.32, "Y": -0.38, "In": -0.76}, "cells": [{"contact_face": "(10-11)", "contact_strains_percent": [-5.2, -6.9], "area_angstrom2": 39.2, "formula": "B53In6N57Y15", "electron_barrier_eV": 3.28, "hole_barrier_eV": 2.51, "interface_energy_J_per_m2": 1.25, "rough_electron_barriers_at_the_semiconductors_upper_and_lower_faces_from_the_field_in_its_middle_eV": [3.04, 3.51], "k_mesh": [6, 4, 1], "largest_force_eV_per_angstrom": 0.327, "relaxation_settled": true, "thickest_mixed_layer_angstrom": 0.4, "contact_atoms": 21, "contact_atoms_over_3.6_angstrom_from_the_semiconductors": 14, "structure_from_the_learned_potential": {"lattice_angstrom": [[-5.11, 0.0, 0.0], [-2.555, -7.665, 0.0], [1.307, 0.854, 31.596]], "species": ["In", "In", "Y", "Y", "Y", "N", "Y", "N", "N", "N", "B", "B", "B", "B", "B", "N", "N", "N", "N", "N", "N", "B", "B", "B", "B", "B", "B", "N", "N", "N", "N", "N", "N", "B", "B", "B", "B", "B", "B", "N", "N", "N", "N", "N", "N", "B", "B", "B", "B", "B", "B", "N", "N", "N", "N", "N", "N", "B", "B", "B", "B", "B", "B", "N", "N", "N", "N", "N", "N", "B", "B", "B", "B", "B", "B", "N", "N", "N", "N", "N", "N", "B", "B", "B", "B", "B", "B", "N", "N", "N", "N", "N", "N", "B", "B", "B", "B", "B", "B", "N", "N", "N", "N", "N", "N", "B", "B", "B", "B", "B", "B", "N", "N", "N", "N", "N", "Y", "Y", "Y", "In", "In", "Y", "Y", "Y", "Y", "In", "Y", "In", "Y", "Y", "Y"], "cartesian_positions_angstrom": [[-5.088, -0.502, -11.61], [-2.515, -4.11, -11.475], [-5.021, -6.084, -10.833], [-5.098, -3.172, -9.866], [-2.639, -1.237, -9.441], [-4.906, -5.264, -8.635], [-2.453, -5.004, -8.255], [-1.293, -2.611, -8.145], [-3.788, -2.662, -8.134], [-6.419, -7.554, -8.084], [-5.094, -2.606, -7.308], [-5.035, -5.142, -7.226], [-2.551, -2.58, -7.24], [-4.873, -0.012, -7.056], [-5.401, -7.61, -7.042], [-5.103, -3.875, -6.363], [-5.116, -1.308, -6.344], [-2.546, -1.229, -6.334], [-5.09, -6.372, -6.32], [-2.591, -6.452, -6.312], [-2.532, -3.759, -6.284], [-3.797, -3.843, -5.432], [-1.285, -3.832, -5.433], [-1.277, -1.271, -5.41], [-3.81, -6.394, -5.393], [-6.424, -6.369, -5.384], [-3.836, -1.292, -5.383], [-3.827, -5.116, -4.513], [-3.84, -2.555, -4.512], [-1.268, -2.552, -4.517], [-6.387, -7.669, -4.51], [-6.392, -5.104, -4.518], [-1.284, -0.004, -4.506], [-5.104, -5.107, -3.607], [-5.113, -2.554, -3.602], [-2.558, -5.101, -3.603], [-2.552, -2.56, -3.606], [-2.552, -0.003, -3.601], [-0.005, -0.002, -3.604], [-5.11, -3.832, -2.71], [-5.11, -1.278, -2.71], [-2.555, -3.832, -2.71], [-2.555, -1.278, -2.71], [-5.11, -6.387, -2.71], [-2.555, -6.387, -2.71], [-3.832, -6.387, -1.807], [-3.832, -3.832, -1.807], [-6.387, -6.387, -1.807], [-1.278, -3.832, -1.807], [-1.278, -1.278, -1.807], [-3.832, -1.278, -1.807], [-3.832, -5.11, -0.903], [-3.832, -2.555, -0.903], [-6.387, -5.11, -0.903], [-1.278, -2.555, -0.903], [-1.278, 0.0, -0.903], [-3.832, 0.0, -0.903], [0.0, 0.0, 0.0], [-2.555, -5.11, 0.0], [-2.555, 0.0, 0.0], [-5.11, -5.11, 0.0], [-5.11, -2.555, 0.0], [-2.555, -2.555, 0.0], [-2.555, -6.387, 0.903], [-2.555, -3.832, 0.903], [-5.11, -6.387, 0.903], [-5.11, -3.832, 0.903], [-5.11, -1.278, 0.903], [-2.555, -1.278, 0.903], [-3.832, -1.278, 1.807], [-6.387, -6.387, 1.807], [-1.278, -1.278, 1.807], [-3.832, -6.387, 1.807], [-3.832, -3.832, 1.807], [-1.278, -3.832, 1.807], [-3.832, 0.0, 2.71], [-6.387, -5.11, 2.71], [-1.278, 0.0, 2.71], [-3.832, -5.11, 2.71], [-3.832, -2.555, 2.71], [-1.278, -2.555, 2.71], [-2.552, -2.551, 3.609], [-2.552, 0.003, 3.599], [-5.112, -2.56, 3.608], [-0.001, -0.001, 3.6], [-2.554, -5.113, 3.608], [-5.11, -5.105, 3.608], [-2.553, -6.393, 4.51], [-2.555, -1.268, 4.51], [-5.108, -1.283, 4.51], [-5.11, -6.382, 4.509], [-2.559, -3.834, 4.512], [-5.112, -3.834, 4.522], [-3.839, -1.259, 5.4], [-6.378, -6.406, 5.399], [-1.268, -1.247, 5.392], [-3.837, -6.412, 5.397], [-1.29, -3.842, 5.412], [-3.825, -3.832, 5.421], [-3.826, -7.661, 6.308], [-3.827, 0.0, 6.309], [-1.289, -2.559, 6.312], [-6.4, -5.113, 6.325], [-3.823, -2.564, 6.336], [-3.822, -5.107, 6.334], [-2.544, -2.252, 7.062], [-2.561, -5.416, 7.08], [-5.126, -7.636, 7.268], [-5.074, -0.033, 7.272], [-5.174, -2.55, 7.318], [-5.08, -5.123, 7.321], [-2.538, -1.306, 8.119], [-5.109, -1.269, 8.131], [-5.102, -6.412, 8.139], [-2.548, -6.354, 8.144], [-5.151, -3.837, 8.173], [-3.848, -2.495, 9.502], [-3.804, -7.664, 9.544], [-6.259, -5.239, 9.622], [-3.749, -4.805, 11.734], [-3.788, -0.623, 12.067], [-1.243, -2.634, 12.225], [-3.781, -7.463, 13.577], [-6.318, -5.361, 13.745], [-3.771, -3.218, 14.42], [-1.217, -2.346, 15.827], [-3.781, -0.28, 15.872], [-3.773, -5.804, 16.153], [-6.328, -5.11, 17.68], [-3.769, -2.846, 18.066], [-1.232, -0.391, 18.421]]}, "structure_relaxed_in_r2scan": {"lattice_angstrom": [[-5.11, 0.0, 0.0], [-2.555, -7.665, 0.0], [1.326, 0.899, 31.62]], "species": ["In", "In", "Y", "Y", "Y", "N", "Y", "N", "N", "N", "B", "B", "B", "B", "B", "N", "N", "N", "N", "N", "N", "B", "B", "B", "B", "B", "B", "N", "N", "N", "N", "N", "N", "B", "B", "B", "B", "B", "B", "N", "N", "N", "N", "N", "N", "B", "B", "B", "B", "B", "B", "N", "N", "N", "N", "N", "N", "B", "B", "B", "B", "B", "B", "N", "N", "N", "N", "N", "N", "B", "B", "B", "B", "B", "B", "N", "N", "N", "N", "N", "N", "B", "B", "B", "B", "B", "B", "N", "N", "N", "N", "N", "N", "B", "B", "B", "B", "B", "B", "N", "N", "N", "N", "N", "N", "B", "B", "B", "B", "B", "B", "N", "N", "N", "N", "N", "Y", "Y", "Y", "In", "In", "Y", "Y", "Y", "Y", "In", "Y", "In", "Y", "Y", "Y"], "cartesian_positions_angstrom": [[-5.119, -0.476, -11.657], [-2.527, -4.127, -11.477], [-5.109, -6.106, -10.764], [-5.085, -3.155, -9.819], [-2.624, -1.239, -9.399], [-4.901, -5.207, -8.617], [-2.453, -5.031, -8.242], [-1.285, -2.604, -8.131], [-3.786, -2.644, -8.124], [-6.428, -7.517, -8.141], [-5.09, -2.583, -7.285], [-5.026, -5.117, -7.205], [-2.546, -2.569, -7.214], [-4.888, -0.006, -7.091], [-5.366, -7.592, -7.098], [-5.101, -3.856, -6.346], [-5.121, -1.296, -6.347], [-2.571, -1.224, -6.329], [-5.099, -6.357, -6.323], [-2.582, -6.444, -6.313], [-2.537, -3.765, -6.283], [-3.8, -3.837, -5.438], [-1.289, -3.832, -5.434], [-1.284, -1.262, -5.43], [-3.808, -6.394, -5.418], [-6.429, -6.359, -5.406], [-3.848, -1.286, -5.398], [-3.819, -5.114, -4.519], [-3.835, -2.551, -4.505], [-1.269, -2.544, -4.518], [-6.393, -7.659, -4.51], [-6.389, -5.103, -4.511], [-1.285, 0.004, -4.507], [-5.101, -5.113, -3.621], [-5.115, -2.551, -3.619], [-2.555, -5.114, -3.613], [-2.547, -2.55, -3.62], [-2.56, -0.002, -3.609], [-0.005, 0.0, -3.608], [-5.11, -3.832, -2.71], [-5.11, -1.278, -2.71], [-2.555, -3.832, -2.71], [-2.555, -1.278, -2.71], [-5.11, -6.387, -2.71], [-2.555, -6.387, -2.71], [-3.832, -6.387, -1.807], [-3.832, -3.832, -1.807], [-6.387, -6.387, -1.807], [-1.278, -3.832, -1.807], [-1.278, -1.278, -1.807], [-3.832, -1.278, -1.807], [-3.832, -5.11, -0.903], [-3.832, -2.555, -0.903], [-6.387, -5.11, -0.903], [-1.278, -2.555, -0.903], [-1.278, 0.0, -0.903], [-3.832, 0.0, -0.903], [0.0, 0.0, 0.0], [-2.555, -5.11, 0.0], [-2.555, 0.0, 0.0], [-5.11, -5.11, 0.0], [-5.11, -2.555, 0.0], [-2.555, -2.555, 0.0], [-2.555, -6.387, 0.903], [-2.555, -3.832, 0.903], [-5.11, -6.387, 0.903], [-5.11, -3.832, 0.903], [-5.11, -1.278, 0.903], [-2.555, -1.278, 0.903], [-3.832, -1.278, 1.807], [-6.387, -6.387, 1.807], [-1.278, -1.278, 1.807], [-3.832, -6.387, 1.807], [-3.832, -3.832, 1.807], [-1.278, -3.832, 1.807], [-3.832, 0.0, 2.71], [-6.387, -5.11, 2.71], [-1.278, 0.0, 2.71], [-3.832, -5.11, 2.71], [-3.832, -2.555, 2.71], [-1.278, -2.555, 2.71], [-2.557, -2.555, 3.613], [-2.556, -0.002, 3.606], [-5.107, -2.562, 3.619], [0.001, 0.003, 3.606], [-2.557, -5.105, 3.612], [-5.108, -5.108, 3.619], [-2.558, -6.388, 4.498], [-2.554, -1.274, 4.501], [-5.106, -1.28, 4.506], [-5.11, -6.388, 4.506], [-2.559, -3.832, 4.513], [-5.11, -3.836, 4.529], [-3.837, -1.259, 5.404], [-6.382, -6.411, 5.401], [-1.269, -1.246, 5.401], [-3.839, -6.414, 5.404], [-1.293, -3.833, 5.424], [-3.821, -3.836, 5.43], [-3.828, -7.661, 6.296], [-3.828, -0.005, 6.298], [-1.291, -2.553, 6.31], [-6.387, -5.108, 6.323], [-3.834, -2.571, 6.333], [-3.82, -5.109, 6.33], [-2.546, -2.257, 7.048], [-2.554, -5.411, 7.07], [-5.13, -7.642, 7.255], [-5.073, -0.026, 7.254], [-5.191, -2.548, 7.318], [-5.067, -5.123, 7.321], [-2.555, -1.336, 8.131], [-5.135, -1.252, 8.128], [-5.085, -6.421, 8.14], [-2.536, -6.333, 8.148], [-5.155, -3.839, 8.179], [-3.899, -2.43, 9.516], [-3.799, -7.649, 9.53], [-6.226, -5.288, 9.626], [-3.722, -4.735, 11.773], [-3.826, -0.514, 12.062], [-1.27, -2.605, 12.18], [-3.808, -7.429, 13.596], [-6.32, -5.273, 13.796], [-3.78, -3.15, 14.443], [-1.225, -2.269, 15.872], [-3.801, -0.196, 15.893], [-3.803, -5.761, 16.184], [-6.346, -5.015, 17.669], [-3.766, -2.804, 18.148], [-1.241, -0.349, 18.467]]}}], "notes_on_the_results": {"notes": ["in cell 1 the two interfaces together hold much more N than the semiconductor's formula gives, as the search could add and remove atoms; a real contact with less N to draw on could have another barrier", "the search could add or remove atoms at the chemical potentials given, as if from a reservoir, and the interface energy includes what that gained; had the two crystals been their only source, with pure elements left over, the same cells would give 2.56 J/m², or less if those elements reacted in turn"]}, "run_times": ["structure search with the learned potential PET-MAD (131 atoms): 806 s on 16 vCPUs (AMD EPYC).", "r²SCAN relaxation in our DFT code (131 atoms): 129 s on 16 vCPUs (AMD EPYC).", "r²SCAN single point in our DFT code (131 atoms): 222 s on 16 vCPUs (AMD EPYC)."]}